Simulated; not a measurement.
{"formula": "In4GeS3", "space_group": "I4/mmm", "property": "phonon spectrum", "method": {"name": "harmonic phonons by finite displacements in r²SCAN", "program": "The DFT code for the forces and phonopy 4.13 for the dynamical matrices, with our own scripts for the force constants, their interpolation and the sums", "known_error": "In our tests on crystals that r²SCAN makes metals without moments, the entropy at 298 K was typically 2% from the measured one and at worst 13% too low (13 crystals), the highest optical frequency at Γ, without any longitudinal shift, typically 4% and at worst 14% (14), and the zone's boundary wasn't tested. Those tests had phonopy's usual interpolation, and not this one, which hasn't been tested against measurement. It's least sure for the softest sound waves, which it can make too stiff or too soft, and so for the displacements, above all in layers, chains or molecules."}, "notes": ["The force constants are from frozen waves at 4 distinct wavevectors, on a superlattice that is at least 11 Å across.", "The electrons are smeared by 0.15 eV, which weakens any anomaly that comes from the Fermi surface.", "The sums over the modes are given whether or not the crystal survives to each temperature, and leave out anharmonicity, thermal expansion and the electrons' part.", "The k-points can move a metal's low modes far: in our tests a denser mesh raised one by half in one metal, and made a large imaginary one real in another.", "An instability that the Fermi surface causes between the calculated wavevectors could be missed, as could a weak one to a uniform strain.", "The Debye temperature is that of a Debye spectrum with the same mean frequency, and can lie far from the usual one, which rests on the sound waves.", "Wavevectors q are in the reciprocal axes of the conventional cell."], "values": {"has_imaginary_modes": false, "highest_frequency_cm-1": 213, "optical_frequencies_at_gamma_cm-1": [52, 52, 68, 68, 69, 74, 74, 101, 107, 114, 115, 115, 145, 164, 164, 194, 194, 194, 200, 200, 212], "frequencies_at_zone_boundary_cm-1": {"q = (0, 0, 1)": [44, 44, 47, 47, 51, 56, 56, 57, 78, 78, 97, 117, 130, 142, 142, 146, 146, 151, 162, 162, 174, 208, 213, 213], "q = (1/2, 0, 1/2)": [54, 55, 59, 66, 73, 73, 74, 97, 109, 111, 114, 123, 124, 139, 151, 157, 158, 167, 178, 182, 188, 190, 196, 203], "q = (1/2, 1/2, 0)": [56, 70, 73, 76, 80, 80, 92, 110, 115, 122, 125, 125, 126, 141, 153, 156, 164, 178, 180, 183, 185, 188, 195, 195]}, "dispersion_cm-1": {"(ζ, 0, 0)": {"ζ = 0": [0, 0, 0, 52, 52, 68, 68, 69, 74, 74, 101, 107, 114, 115, 115, 145, 164, 164, 194, 194, 194, 200, 200, 212], "ζ = 1/4*": [32, 32, 58, 63, 69, 71, 73, 76, 80, 82, 113, 116, 119, 125, 140, 148, 162, 177, 185, 191, 192, 192, 193, 209], "ζ = 1/2*": [48, 50, 61, 66, 70, 73, 77, 88, 101, 116, 123, 125, 128, 135, 143, 153, 168, 173, 176, 179, 180, 197, 199, 200], "ζ = 3/4*": [53, 54, 55, 55, 62, 65, 72, 77, 80, 95, 108, 118, 135, 152, 152, 154, 156, 156, 160, 163, 178, 194, 207, 210], "ζ = 1": [44, 44, 47, 47, 51, 56, 56, 57, 78, 78, 97, 117, 130, 142, 142, 146, 146, 151, 162, 162, 174, 208, 213, 213]}, "(ζ, ζ, 0)": {"ζ = 0": [0, 0, 0, 52, 52, 68, 68, 69, 74, 74, 101, 107, 114, 115, 115, 145, 164, 164, 194, 194, 194, 200, 200, 212], "ζ = 1/8*": [24, 30, 42, 57, 67, 70, 70, 74, 75, 76, 110, 112, 113, 125, 126, 147, 167, 168, 189, 191, 193, 195, 197, 211], "ζ = 1/4*": [44, 54, 69, 71, 76, 76, 76, 77, 85, 97, 122, 122, 129, 141, 142, 151, 165, 171, 183, 186, 187, 190, 193, 206], "ζ = 3/8*": [54, 68, 70, 76, 77, 79, 90, 94, 100, 117, 125, 135, 138, 143, 146, 152, 161, 172, 179, 182, 187, 192, 195, 196], "ζ = 1/2": [56, 70, 73, 76, 80, 80, 92, 110, 115, 122, 125, 125, 126, 141, 153, 156, 164, 178, 180, 183, 185, 188, 195, 195]}, "(0, 0, ζ)": {"ζ = 0": [0, 0, 0, 52, 52, 68, 68, 69, 74, 74, 101, 107, 114, 115, 115, 145, 164, 164, 194, 194, 194, 200, 200, 212], "ζ = 1/4*": [17, 17, 32, 52, 52, 66, 66, 75, 75, 76, 96, 109, 113, 118, 118, 152, 163, 163, 186, 186, 188, 205, 205, 209], "ζ = 1/2*": [30, 30, 52, 52, 58, 62, 62, 77, 77, 81, 82, 107, 124, 125, 125, 159, 159, 164, 173, 175, 175, 205, 210, 210], "ζ = 3/4*": [40, 40, 50, 50, 58, 58, 58, 65, 78, 78, 89, 114, 130, 134, 134, 153, 153, 158, 165, 165, 172, 205, 212, 212], "ζ = 1": [44, 44, 47, 47, 51, 56, 56, 57, 78, 78, 97, 117, 130, 142, 142, 146, 146, 151, 162, 162, 174, 208, 213, 213]}}, "density_of_states": {"bin_width_cm-1": 20, "percent_of_modes": [0, 1, 8, 21, 7, 8, 11, 11, 14, 13, 5]}, "mean_frequency_cm-1": 125, "mean_frequency_by_element_cm-1": {"In": 91, "Ge": 137, "S": 168}, "debye_temperature_of_the_mean_frequency_K": 241, "widest_gap_cm-1": 0, "zero_point_energy_meV_per_atom": 23.3, "vibrational_free_energy_meV_per_atom": {"50 K": 22, "100 K": 17, "200 K": -8, "298 K": -44, "600 K": -200, "1000 K": -466}, "vibrational_entropy_J_per_K_mol_atoms": {"50 K": 5.7, "100 K": 16.0, "200 K": 30.8, "298 K": 40.2, "600 K": 57.3, "1000 K": 70.0}, "isochoric_heat_capacity_J_per_K_mol_atoms": {"50 K": 10.5, "100 K": 18.8, "200 K": 23.1, "298 K": 24.1, "600 K": 24.7, "1000 K": 24.9}, "isochoric_specific_heat_at_298_K_J_per_g_K": 0.307, "mean_on_site_force_constant_N_per_m": {"In": 63, "Ge": 89, "S": 55}, "rms_displacement_along_one_axis_at_298_K_Å": {"In": 0.107, "Ge": 0.1, "S": 0.104}, "rms_displacement_along_one_axis_at_0_K_Å": {"In": 0.043, "Ge": 0.045, "S": 0.058}, "rms_displacement_by_axis_at_298_K_Å": {"In": {"c": 0.105, "perpendicular to c": 0.108}, "Ge": {"c": 0.101, "perpendicular to c": 0.099}, "S": {"c": 0.109, "perpendicular to c": 0.101}}}, "structure": {"cell": {"a": 5.624, "c": 11.201}, "sites": [["In", "4c", 0, 0.5, 0], ["In", "4e", 0, 0, 0.2476], ["Ge", "2a", 0, 0, 0], ["S", "2b", 0, 0, 0.5], ["S", "4d", 0, 0.5, 0.25]], "relaxed_in": "r²SCAN", "starting_structure": "a calculated one from the Alexandria database"}, "ground_state": {"method": "r²SCAN", "program": "dft", "energy_above_hull_meV_per_atom": 102, "magnetic_order": "none"}, "notes_on_the_results": {"notes": ["For the interpolation, each force constant is shared among its pair's periodic images, with weights that fall as the seventh power of their distance, and the shares are then adjusted to meet Born and Huang's conditions of rotational invariance and zero stress. That leaves the modes at the superlattice's own wavevectors as they were calculated.", "The zone's boundary is listed only where a wave doubles the cell. The softest mode there has 80% of its kinetic energy on In and 16% on Ge, and moves the atoms mostly perpendicular to c. In moves furthest.", "The spectrum has no gap wider than 6 cm⁻¹.", "The dispersion's lines are in the reciprocal axes of the conventional cell, and run from Γ up to the wave that doubles the primitive cell. A point with * is interpolated, which is least sure for the lowest branches, and can make a real mode imaginary, or an imaginary one real."]}, "run_times": {"this_property": ["r²SCAN single point (8 atoms, 600 k-points): 18 s on 4 vCPUs (AMD EPYC).", "r²SCAN single point, 26 runs: from 17 s (8 atoms, 600 k-points) to 56 s (16 atoms, 300 k-points) on 16 vCPUs (AMD EPYC), summing to 15 min.", "phonopy, phonon spectrum and thermal properties from given force constants (8 atoms): 2 s on 4 vCPUs (Intel Xeon).", "phonopy, phonon spectrum and thermal properties from given force constants (8 atoms): 1 s on 1 vCPU (Intel Xeon).", "phonopy, phonon density of states from given force constants (8 atoms): 1 s on 1 vCPU (Intel Xeon).", "phonopy, phonon dispersion from given force constants (8 atoms): 1 s on 1 vCPU (Intel Xeon).", "Together these used 4.0 vCPU-hours."]}}